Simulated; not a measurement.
{"property": "charge levels of a point defect", "host": "zircon, ZrSiO₄", "formula": "ZrSiO4", "space_group": "I4_1/amd", "defect": "F on a site of O", "symbol": "F_O", "method": "The defects' values and the gaps are calculated by DFT, and not measured. The main ones are the hybrid HSE06's, with PBE0's and r²SCAN's beside them where those were obtained. The program is the DFT code, a plane-wave PAW code, at 420 eV, with one mean-value k-point in each supercell. In every functional the cell is held at r²SCAN's lattice, and the host's sites and the distances between them are r²SCAN's. At each charge r²SCAN relaxed many starts in the small cell (sites, bonds made or broken, spins and random moves), and the best of those in the main cell. HSE06 then relaxed the best few at the charges that might be stable, with further starts where a carrier might settle on one atom. PBE0, whose gap is wider, relaxed HSE06's lowest states again. Charged cells have Kumagai and Oba's correction (Phys. Rev. B 89, 195205), by our own code, with the static permittivity. Band edges are the perfect crystal's in the same functional, a hybrid's from a coarse mesh plus r²SCAN's change to a fine one, and they aren't shifted to the measured gap. As a check of the size, r²SCAN's lowest structures were relaxed again in the large cell. There is no spin–orbit coupling, dispersion term or vibrational energy. Each run's spin is collinear and fixed. Open shells with no net spin were tried only on dangling bonds in a covalent crystal, or where some moments had turned over by themselves. Holes on separate anions were mostly tried only with parallel spins, so their net spin is undecided.", "known_error": "Against 60 measured levels of pairs, most of them in Si and none a deep one in an oxide, this method's HSE06 missed by 0.09 eV on average and by at most 0.42, so close levels or spins may be in the wrong order, and 14 of the 60 came out metastable or at or beyond a band's edge. Against 18 measured binding energies HSE06 missed by 0.21 eV on average and by at most 0.74, nearly always binding too strongly. Other functionals' values weren't checked against measurements. Levels in wide-gap oxides and nitrides are probably less sure, since they move with the share of exact exchange. The large cell moved about 95% of r²SCAN's levels and bindings by 0.09 eV or less, though it tends to move a layered host's further. Searching 61 defects again, with three times the random moves, found a lower state in HSE06 for 5 of them, by 0.2 to 0.5 eV, and at 7 of 183 stable charges.", "definitions": "Each charge has the lowest sites, shape and spin that were found for it, so a level may join states on unlike sites. Levels are thermodynamic. Stable charges, structures and unlabelled values are HSE06's. A level at or just beyond an edge is of a localised state, and may lie inside the real gap, above all where HSE06's is too narrow. Another functional's values are for the same charges, from its own valence band, and may lie outside its own gap. They're left out where no such state was obtained in it, or its lowest isn't counted. A state isn't counted if a carrier has over 30% of its weight spread on the far half of the atoms, so shallow, hydrogen-like levels are missing, and such a donor or acceptor shows as charged across the gap. Nor is one in which the host breaks down at an extreme charge, by joining its anions with more holes than the parts bring or by further atoms leaving their sites, though most that have a milder charge's shape do count, as do most pairs with v_O at +2. Such states weren't searched in full. A state's energy is its cell's less the perfect cell's, with its electrons exchanged at the valence band's top and no reservoir for its atoms. Its nearest atoms are in Å from its middle. An atom's moment is the spin in its share of the cell, which can be a neighbour's dangling bond's. A small v is a vacancy.", "notes_with_values_in_HSE06_unless_they_name_another_method": ["Some of these results are doubtful; see the notes after them."], "band_gap_eV": {"HSE06": 6.45, "PBE0": 7.23, "r2SCAN": 5.24}, "stable_charges_in_HSE06": [1, -1], "charge_transition_levels": [{"transition": "(+1/-1)", "above_valence_band_eV": {"HSE06": 5.41, "PBE0": 5.81, "r2SCAN": 4.61, "r2SCAN_in_the_large_cell": 4.61}, "below_conduction_band_in_HSE06_eV": 1.04}], "levels_of_metastable_charges_between": [{"transition": "(+1/0)", "above_valence_band_eV": {"HSE06": 5.78, "PBE0": 6.17, "r2SCAN": 4.99, "r2SCAN_in_the_large_cell": 4.99}, "below_conduction_band_in_HSE06_eV": 0.68}, {"transition": "(0/-1)", "above_valence_band_eV": {"HSE06": 5.05, "PBE0": 5.45, "r2SCAN": 4.23, "r2SCAN_in_the_large_cell": 4.23}, "below_conduction_band_in_HSE06_eV": 1.4}], "states": [{"method": "HSE06", "charge": 1, "stable_for_fermi_levels_eV": [0.0, 5.41], "net_spin_μB": 0, "structure": "One F lies on a 3-fold site of O, with 1 Si at 1.67 Å and 2 Zr at 2.32 to 2.55 Å.", "energy_eV": {"HSE06": -243.846}, "of_which_Kumagai_Oba_correction_eV": 0.129, "nearest_atoms": ["F 0.00 0.00 0.00", "Si 0.00 1.35 0.98", "Zr 0.00 -2.25 -0.59", "O 0.00 2.40 -0.22", "Zr 0.00 1.28 -2.20", "O 0.00 -0.87 -2.43", "O -1.23 1.25 1.99", "O 1.23 1.25 1.99", "O -1.20 -2.11 1.31", "O 1.21 -2.11 1.31", "O -2.05 1.19 -1.65", "O 2.05 1.18 -1.65"]}, {"method": "HSE06", "charge": 0, "stable_for_fermi_levels_eV": null, "net_spin_μB": 1, "structure": "One F lies 0.38 Å from a 3-fold site of O, with 1 Si at 1.64 Å and 1 Zr at 2.29 Å. Its largest moments, in μB, are 0.68 on Zr.", "energy_eV": {"HSE06": -238.069}, "of_which_Kumagai_Oba_correction_eV": 0}, {"method": "HSE06", "charge": -1, "stable_for_fermi_levels_eV": [5.41, 6.45], "net_spin_μB": 0, "structure": "One Si lies between the sites, with 3 O at 1.64 to 1.66 Å and 1 Si at 2.32 Å. One F lies on a 3-fold site of O, with 2 Zr at 2.07 to 2.23 Å and 2 O at 2.39 to 2.50 Å. A 4-fold site of Si is empty, 1.06 Å from the Si and 1.76 Å from the F. Those two atoms are 2.79 Å apart.", "energy_eV": {"HSE06": -233.017}, "of_which_Kumagai_Oba_correction_eV": 0.111, "nearest_atoms": ["Si 0.00 1.08 0.68", "F 0.00 -1.19 -0.93", "O 0.00 1.30 -0.94", "O 1.21 0.20 1.40", "O -1.21 0.20 1.40", "Zr 0.00 -3.23 -1.27", "Zr 0.00 0.12 -2.74", "Si 0.00 3.18 1.65", "O -0.01 -1.99 -3.19", "O 0.00 2.21 3.05", "O -1.21 -3.18 0.65", "O 1.21 -3.18 0.66", "O 2.09 0.09 -2.33", "O -2.09 0.08 -2.33", "Zr 0.00 0.09 3.34", "O 1.27 3.65 0.63", "O -1.27 3.65 0.63"], "next_state_found": {"method": "HSE06", "higher_by_eV": {"HSE06": 0.95}, "net_spin_μB": 0, "structure": "One F lies between the sites, with 2 Zr at 2.15 to 2.20 Å, 5 O at 2.27 to 2.73 Å and 2 Si at 2.35 to 2.63 Å. A 3-fold site of O is empty, 1.27 Å from the F."}}], "search": {"charges_tried": [-5, -4, -3, -2, -1, 0, 1], "r2SCAN_relaxations_in_the_small_cell": 486, "r2SCAN_relaxations_in_the_main_cell": 42, "HSE06_relaxations": 15}, "host_crystal": {"lattice": "relaxed in r²SCAN", "primitive_cell_Å": ["3.3118 3.3118 2.9941", "-3.3118 -3.3118 2.9941", "3.3118 -3.3118 -2.9941"], "atoms_Å": ["Zr 0.0000 -1.6559 0.7485", "Zr 3.3118 -1.6559 2.2456", "Si 3.3118 -1.6559 -0.7485", "Si 0.0000 -1.6559 3.7426", "O 3.3118 -2.8747 -1.8211", "O 0.0000 -0.4371 4.8152", "O 1.2188 -1.6559 2.6700", "O 2.0930 -1.6559 0.3241", "O 0.0000 -3.7489 1.1729", "O 3.3118 0.4371 1.8211", "O -1.2188 -1.6559 2.6700", "O 4.5306 -1.6559 0.3241"], "static_permittivity_in_r2SCAN_xx_yy_zz": [12.6, 12.6, 11.9], "supercells": {"small": {"atoms": 96, "nearest_image_Å": 11.1}, "main": {"atoms": 180, "nearest_image_Å": 13.8, "matrix": [[-3, -2, -2], [2, 0, -1], [0, -1, 2]], "k_point": [0.23, -0.23, -0.25]}, "large": {"atoms": 360, "nearest_image_Å": 16}}}, "notes_on_the_results": {"notes_with_values_in_HSE06_unless_they_name_another_method": ["F_O(-1) has more of the host's atoms off their sites than at +1, so its further carriers may be held by the rearranged host as much as by the defect.", "In HSE06 the host traps an electron by itself, 0.09 eV from the band's edge, so a further one that a defect holds no more than 0.05 eV deeper isn't counted."]}, "run_times": ["search of many r²SCAN relaxations, four at a time, in the small cell, 7 runs (96 atoms): 901 to 2,437 s each on 16 vCPUs (AMD EPYC).", "r²SCAN relaxation, in the main cell, 43 runs: 46 to 301 s each on 8 vCPUs (AMD EPYC).", "HSE06 band edges, in the primitive cell (12 atoms): 13 s on 32 vCPUs (AMD EPYC).", "r²SCAN band edges, in the primitive cell, 2 runs (12 atoms): 6 to 14 s each on 32 vCPUs (AMD EPYC).", "HSE06 relaxation, in the main cell, 16 runs: 6 to 24 s each on one H100.", "r²SCAN relaxation, in the large cell, 6 runs: 5 to 11 s each on one H100.", "PBE0 relaxation, in the main cell, 6 runs: 6 to 10 s each on one H100.", "PBE0 band edges, in the primitive cell (12 atoms): 22 s on 32 vCPUs (AMD EPYC)."]}